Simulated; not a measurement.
{"film": "borosilicate glass with four B to 15 Si", "guest": "Cr", "method": "Plane-wave PAW DFT in our DFT code, at Γ, in fixed periodic cells with one added atom of the guest. Many starts were proposed by a learned potential, and r²SCAN found every structure here, with a cutoff of 330 eV, coarse grids and a held total spin. Energies are single points at those structures, with a free spin and the program's search for lower electronic states, in r²SCAN, r²SCAN+rVV10 and PBEsol at 570 eV, and in HSE06 and DD-PBE0 at 510 eV. (The cutoffs are smooth, and the program's warnings quote their upper ends, 10% higher.) Another method may prefer another site, spin or path than r²SCAN's. DD-PBE0 is PBE0 with 1/ε∞ of exact exchange, here 0.47. A full shell with a wide gap was tested for a magnetic state only in r²SCAN. There is no spin–orbit coupling, and no thermal or zero-point term. A cell's highest filled and lowest empty Kohn–Sham levels are given where they lie at the guest, shifted for its images, which can put them outside the gap.", "cells": "The film is modelled by 5 periodic cells, with no surface, which were chosen from 12 for a low energy and a wide gap. Each was built from chosen groups, with no dangling bond, by Wooten, Winer and Weaire's bond switching on our own rough springs, at a chosen 2.12 g/cm³, so its chemistry is assumed, and a deposited film has more defects. The learned potential PET-MAD-S 1.6 then relaxed each, with or without a brief anneal, and kept whichever of 40 or more local disturbances lowered it, and r²SCAN+rVV10 relaxed it to zero stress. This record uses 2 of them.", "check_against_measurements": "We found no measured energy of solution or charge level to check these against. Ten ions' bonds in silica, two silicate glasses and As₂Se₃ were a mean of 3.7% from those in X-ray absorption, and mostly too long, which missed our mark of 3%. The measured ions have compensating charges nearby, which these lack, and six are in a glass of another composition.", "known_errors": "Cells scatter by a median 0.14 eV, and in 10 trials another seed's first search moved the stablest energy by a mean of 0.15 eV (each about 6% of a typical one), and at worst by 0.65 eV. In cells four times as large, 9 energies at charge +1 moved by a mean of 0.02 eV (about 1%), 16 at +2 by 0.10 eV (2%), and 10 at higher charges by 0.25 eV (5%), and at worst by 0.53 eV. About a tenth of charged sites have a potential that is centred away from the guest, and can be further off. VASP's r²SCAN, at the same structures, differed from 21 energies of solution by a mean of 0.04 eV (1.5%). A search twice as hard found a site over 0.1 eV lower for 16 of 81 charges, and ended that much higher for 3. Real films have rarer and deeper sites, and other defects, than a few small cells do, and their density may differ.", "film_alone": {"atoms_in_a_cell": {"Si": 30, "B": 8, "O": 72}, "density_g_per_cm3": 2.11, "r²SCAN_permittivity_at_Γ_as_a_median_of_three_cells": {"static": 3.62, "optical": 2.11}, "gap_at_Γ_eV": {"r²SCAN": 6.36, "r²SCAN+rVV10": 6.22, "PBEsol": 5.68, "HSE06": 7.48, "DD-PBE0": 10.54}}, "definitions": "An energy of solution is that of moving one atom from its own crystal (antiferromagnetic bcc Cr, relaxed in each semilocal method on a dense mesh), or from the vacuum, to the lowest site found in a cell. Any electrons go to or from the middle of that method's gap. A real contact sets another Fermi level, and each eV higher adds the charge × 1 eV, so a negative energy needn't mean that the metal dissolves. A charge is the whole cell's, and needn't be the guest's oxidation state. Its images are corrected by Kumagai and Oba's scheme. Charges from 0 to +3 were tried. A learned potential relaxed over 100 starts in a cell, in its voids and its bonds, and at each charge r²SCAN relaxed the lowest few and some others. The guest replaces no atom, so a slow reaction with the film could end lower. A charge has values only if r²SCAN leaves no loose electron, hole or spin in the film in at least half of the cells, though the film's own bonds may take up or give a pair of electrons. A level under 0 or over the gap lies in a band. Two of the film's atoms count as bonded up to 0.33 Å over their covalent radii's sum, unless both are Si, Ge, B or P and they share two or more N, O or C neighbours. A bond is listed as broken or made only if their distance also changes by over 0.5 Å, and a metal's contacts with metals, Si or Ge aren't listed.", "stablest_charge_at_mid-gap": {"r²SCAN": "+1", "r²SCAN+rVV10": "+1", "PBEsol": "+1", "HSE06": "+1", "DD-PBE0": "+1"}, "its_mean_energy_of_solution_eV": {"from_its_crystal": {"r²SCAN": 1.72, "r²SCAN+rVV10": 1.65, "PBEsol": 2.89}, "from_the_free_atom": {"r²SCAN": -1.77, "r²SCAN+rVV10": -2.1, "PBEsol": -1.85, "HSE06": -1.85, "DD-PBE0": -2.31}}, "references'_moments_μB": {"the_free_atom": 6.0, "an_atom_of_its_crystal": {"r²SCAN": 2.4, "r²SCAN+rVV10": 2.4, "PBEsol": 0.0}}, "mean_charge_levels_over_the_valence_edge_eV": {"r²SCAN": {"+3/+2": -0.73, "+2/+1": 1.91, "+1/0": 4.36}, "r²SCAN+rVV10": {"+3/+2": -0.7, "+2/+1": 1.91, "+1/0": 4.34}, "PBEsol": {"+3/+2": -0.69, "+2/+1": 1.72, "+1/0": 3.64}, "HSE06": {"+3/+2": -0.33, "+2/+1": 2.83, "+1/0": 5.32}, "DD-PBE0": {"+3/+2": 1.04, "+2/+1": 4.91, "+1/0": 7.43}}, "methods_agree_on": {"the_stablest_charge": true, "the_sign_from_its_crystal": true, "the_sign_from_the_free_atom": true}, "by_charge": {"0": {"mean_from_its_crystal_eV": {"r²SCAN": 2.9, "r²SCAN+rVV10": 2.88, "PBEsol": 3.7}, "mean_from_the_free_atom_eV": {"r²SCAN": -0.59, "r²SCAN+rVV10": -0.87, "PBEsol": -1.05, "HSE06": -0.27, "DD-PBE0": -0.15}, "r²SCAN_lowest_sites": {"cell 1": {"from_its_crystal_eV": 2.85, "film's_bonds_changed": {"broken": {"Si–O": 1}}, "neighbours_Å": "O 1.85, O 2.26, Si 2.48", "guest's_Bader_charge_e": 1.15, "cell's_moment_μB": 4.0, "guest's_Hirshfeld_moment_μB": 3.81, "highest_filled_level": {"over_the_film's_valence_edge_eV": 2.8, "share_on_the_guest": 0.75}, "lowest_empty_level": {"over_the_film's_valence_edge_eV": 5.09, "share_on_the_guest": 0.65}, "atoms_within_3.6_Å_of_the_guest_xyz": "O -1.72 0.08 0.68; O 0.77 -1.79 1.14; Si -0.03 2.02 -1.44; O 1.14 0.28 2.60; B -2.51 1.15 0.81; O 2.64 -0.15 -1.14; Si 1.52 -1.29 2.52; B 0.57 -3.13 0.74; O 1.57 2.13 -1.96; O -0.98 1.74 -2.78; Si 2.86 1.48 -1.28; O -2.95 1.89 -0.27; O -0.66 -3.47 0.34"}, "cell 2": {"from_its_crystal_eV": 2.95, "film's_bonds_changed": {"broken": {"Si–O": 1}, "made": {"B–O": 1}}, "neighbours_Å": "O 1.99, O 2.07, O 2.15, Si 2.30", "guest's_Bader_charge_e": 1.15, "cell's_moment_μB": 4.0, "guest's_Hirshfeld_moment_μB": 3.8, "highest_filled_level": {"over_the_film's_valence_edge_eV": 2.59, "share_on_the_guest": 0.88}, "lowest_empty_level": {"over_the_film's_valence_edge_eV": 5.35, "share_on_the_guest": 0.56}, "atoms_within_3.6_Å_of_the_guest_xyz": "O -0.32 0.77 1.81; O -1.57 1.34 -0.07; O 0.61 -1.77 -1.06; Si 1.36 -1.79 0.49; B -1.69 1.35 1.46; B 0.91 1.08 2.34; O -2.39 -1.50 0.06; B -2.50 1.58 -1.03; O 1.61 2.16 1.88; O -2.67 0.40 1.88; O 0.69 -3.00 1.37; O -2.15 1.30 -2.32; Si -0.15 -2.84 -2.02; B -2.63 -2.13 -1.12"}}}, "+1": {"mean_from_its_crystal_eV": {"r²SCAN": 1.72, "r²SCAN+rVV10": 1.65, "PBEsol": 2.89}, "mean_from_the_free_atom_eV": {"r²SCAN": -1.77, "r²SCAN+rVV10": -2.1, "PBEsol": -1.85, "HSE06": -1.85, "DD-PBE0": -2.31}, "r²SCAN_lowest_sites": {"cell 1": {"from_its_crystal_eV": 1.75, "charge_correction_in_that_eV": 0.44, "film's_bonds_changed": "none", "neighbours_Å": "O 2.02, O 2.05, O 2.64", "guest's_Bader_charge_e": 0.9, "cell's_moment_μB": 5.0, "guest's_Hirshfeld_moment_μB": 4.6, "highest_filled_level": {"over_the_film's_valence_edge_eV": 2.12, "share_on_the_guest": 0.83}, "atoms_within_3.6_Å_of_the_guest_xyz": "O -0.70 1.76 -0.72; O 0.92 -1.60 0.89; O 1.43 0.61 2.13; B -1.92 2.16 -0.13; Si 1.80 -0.98 2.15; B 0.83 -2.94 0.41; O -2.01 2.08 1.22; Si -0.04 2.55 -2.05; O -0.40 -3.33 0.03; O 1.54 2.23 -2.08; O 3.03 0.11 -1.69"}, "cell 2": {"from_its_crystal_eV": 1.69, "charge_correction_in_that_eV": 0.46, "film's_bonds_changed": "none", "neighbours_Å": "O 2.07, O 2.08", "guest's_Bader_charge_e": 0.9, "cell's_moment_μB": 5.0, "guest's_Hirshfeld_moment_μB": 4.66, "highest_filled_level": {"over_the_film's_valence_edge_eV": 2.11, "share_on_the_guest": 0.86}, "atoms_within_3.6_Å_of_the_guest_xyz": "O -0.50 0.06 2.01; O 0.70 -0.16 -1.95; O 2.47 -1.00 -0.38; B 0.62 0.44 2.80; Si 2.27 -0.76 -1.97; Si -1.63 -1.00 2.63; O 1.66 -0.42 2.78; Si -0.13 0.12 -3.37; O -1.68 -0.03 -3.00; O -2.94 -0.81 1.74"}}}, "+2": {"mean_from_its_crystal_eV": {"r²SCAN": 2.99, "r²SCAN+rVV10": 2.85, "PBEsol": 4.01}, "mean_from_the_free_atom_eV": {"r²SCAN": -0.49, "r²SCAN+rVV10": -0.9, "PBEsol": -0.74, "HSE06": -0.94, "DD-PBE0": -1.95}, "r²SCAN_lowest_sites": {"cell 1": {"from_its_crystal_eV": 3.06, "charge_correction_in_that_eV": 1.71, "film's_bonds_changed": "none", "neighbours_Å": "O 2.03, O 2.08, O 2.09, O 2.09, O 2.33", "guest's_Bader_charge_e": 1.5, "cell's_moment_μB": 4.0, "guest's_Hirshfeld_moment_μB": 3.68, "highest_filled_level": {"over_the_film's_valence_edge_eV": -0.29, "share_on_the_guest": 0.83}, "lowest_empty_level": {"over_the_film's_valence_edge_eV": 1.75, "share_on_the_guest": 0.77}, "atoms_within_3.6_Å_of_the_guest_xyz": "O -1.17 -1.63 0.33; O 1.31 1.50 0.57; O 0.89 -1.79 -0.61; O -1.14 1.52 0.88; O -0.16 0.25 -2.31; B -0.21 -2.53 -0.16; Si 0.21 2.05 1.69; O -2.54 -0.41 -1.45; O 2.27 1.04 -1.71; B -1.95 2.32 0.00; Si -2.78 -1.41 -0.19; Si 1.41 0.23 -2.81; O -1.40 2.60 -1.19; Si 2.41 2.11 -0.53; B 1.66 -2.21 -1.76; O 0.38 1.21 3.04; Si -1.72 0.02 -2.81; O 1.89 -1.31 -2.71"}, "cell 2": {"from_its_crystal_eV": 2.92, "charge_correction_in_that_eV": 1.73, "film's_bonds_changed": "none", "neighbours_Å": "O 1.99, O 2.03, O 2.11, O 2.25, O 2.55", "guest's_Bader_charge_e": 1.51, "cell's_moment_μB": 4.0, "guest's_Hirshfeld_moment_μB": 3.76, "highest_filled_level": {"over_the_film's_valence_edge_eV": -0.73, "share_on_the_guest": 0.88}, "lowest_empty_level": {"over_the_film's_valence_edge_eV": 1.38, "share_on_the_guest": 0.78}, "atoms_within_3.6_Å_of_the_guest_xyz": "O -1.23 1.28 0.89; O 1.21 -0.25 1.61; O 1.05 -1.82 -0.20; O -1.62 0.86 -1.29; O -1.90 -1.55 0.70; B -2.17 1.38 -0.14; Si 1.77 -1.81 1.30; B -1.42 1.16 2.32; B -2.12 -2.34 -0.43; B 1.91 0.55 2.58; Si 0.42 -3.03 -1.18; O -1.93 0.01 2.79; O -1.12 -3.19 -0.78"}}}, "+3": {"mean_from_its_crystal_eV": {"r²SCAN": 6.91, "r²SCAN+rVV10": 6.66, "PBEsol": 7.54}, "mean_from_the_free_atom_eV": {"r²SCAN": 3.42, "r²SCAN+rVV10": 2.92, "PBEsol": 2.8, "HSE06": 3.13, "DD-PBE0": 2.28}, "r²SCAN_lowest_sites": {"cell 1": {"from_its_crystal_eV": 7.0, "charge_correction_in_that_eV": 3.81, "film's_bonds_changed": "none", "neighbours_Å": "O 2.01, O 2.02, O 2.03, O 2.03, O 2.07, O 2.08", "guest's_Bader_charge_e": 1.88, "cell's_moment_μB": 3.0, "guest's_Hirshfeld_moment_μB": 2.77, "lowest_empty_level": {"over_the_film's_valence_edge_eV": -1.01, "share_on_the_guest": 0.72}, "atoms_within_3.6_Å_of_the_guest_xyz": "O 0.19 0.42 -1.95; O -1.80 -0.43 -0.81; O 0.95 -1.75 -0.41; O -0.93 1.39 1.15; O 1.47 1.21 0.80; O -0.78 -1.62 1.04; B 0.06 -2.54 0.33; Si 0.46 1.86 1.97; Si -1.40 0.02 -2.41; Si -2.38 -1.43 0.44; B -1.74 2.32 0.38; O -1.20 2.61 -0.81; Si 1.79 0.28 -2.52; O 2.67 1.04 -1.43; B 1.82 -2.22 -1.49; Si 2.66 2.02 -0.16; O 2.10 -1.31 -2.43; O 0.62 1.10 3.35"}, "cell 2": {"from_its_crystal_eV": 6.81, "charge_correction_in_that_eV": 3.76, "film's_bonds_changed": "none", "neighbours_Å": "O 1.98, O 2.02, O 2.05, O 2.05, O 2.08, O 2.08", "guest's_Bader_charge_e": 1.89, "cell's_moment_μB": 3.0, "guest's_Hirshfeld_moment_μB": 2.77, "lowest_empty_level": {"over_the_film's_valence_edge_eV": -0.89, "share_on_the_guest": 0.73}, "atoms_within_3.6_Å_of_the_guest_xyz": "O -0.98 -1.22 1.21; O 0.27 1.29 -1.53; O 0.62 -1.47 -1.28; O -1.67 -0.62 -1.01; O 1.15 -0.34 1.70; O -0.83 1.89 0.31; B -0.81 2.10 -1.07; Si -2.42 -1.30 0.38; Si -0.85 -1.60 -2.13; Si 0.02 -1.26 2.55; O 2.55 0.21 -1.71; Si 1.87 1.65 -2.00; Si 2.17 -1.33 -2.06; O -1.13 1.52 2.71; O 2.39 1.85 1.48; Si 2.49 0.50 2.33; Si -1.37 2.73 1.71; O -3.41 -0.32 1.07"}}}}, "run_times": ["the guest's starting places, by geometry alone, 2 runs: 11 to 15 s each on 4 vCPUs (AMD EPYC 9755).", "relaxations with a learned potential, and not DFT, 16 runs (111 atoms): 6 to 19 s each on one shared H100.", "relaxations at each charge, in r²SCAN at the searches' cutoff, in our DFT code, 2 runs (111 atoms): 333 to 370 s each on one H100.", "single points in r²SCAN, then r²SCAN+rVV10, then PBEsol, with the search for lower states, in our DFT code, 10 runs (110 to 111 atoms): 58 to 428 s each on 8 vCPUs (AMD EPYC, AMD EPYC 9755).", "single points in HSE06, then DD-PBE0, with the search for lower states, in our DFT code, 2 runs (110 atoms): 16 to 19 s each on one H200.", "single points in HSE06, then DD-PBE0, with the search for lower states, in our DFT code, 8 runs (111 atoms): 27 to 44 s each on one H100.", "relaxations of the film with the guest taken out, in r²SCAN at the searches' cutoff, in our DFT code, 2 runs (110 atoms): 538 to 870 s each on 4 vCPUs (AMD EPYC 9755).", "the free atom in r²SCAN, in our DFT code (1 atoms): 26 s on 8 vCPUs (AMD EPYC).", "the free atom in r²SCAN+rVV10, in our DFT code (1 atoms): 35 s on 8 vCPUs (AMD EPYC).", "the free atom in PBEsol, in our DFT code (1 atoms): 19 s on 8 vCPUs (AMD EPYC).", "the free atom in HSE06, in our DFT code (1 atoms): 29 s on 8 vCPUs (AMD EPYC).", "the free atom in DD-PBE0, in our DFT code (1 atoms): 70 s on 8 vCPUs (AMD EPYC).", "the guest's own crystal, relaxed in r²SCAN, in our DFT code (2 atoms): 11 s on 8 vCPUs (AMD EPYC).", "the guest's own crystal, relaxed in r²SCAN+rVV10, in our DFT code (2 atoms): 11 s on 8 vCPUs (AMD EPYC).", "the guest's own crystal, relaxed in PBEsol, in our DFT code (2 atoms): 16 s on 8 vCPUs (AMD EPYC)."]}